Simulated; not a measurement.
{"formula": "C16H30N4O2S2", "space_group": "P-1", "property": "band gap under pressure", "method": {"name": "r²SCAN+rVV10, from cells of slightly less and more volume with the shape and atoms relaxed, at 0 K", "program": "dft", "known_error": "In our tests of r²SCAN on nine mostly stiff crystals without moments, the gap's dE/d ln V was on average 1.0 eV from the measured one and its dE/dP 7 meV per GPa, though a soft crystal's error per GPa can be many times that."}, "notes": ["Its molecules, chains or layers are only weakly bound to one another, so the modulus, and any slope per GPa, is rough.", "The remaining notes are on the crystal's structure and ground state.", "In a crystal of molecules, the gap in r²SCAN+rVV10 was typically 35 to 45% narrower than by G₀W₀ in our tests."], "caution": "Some of these results are doubtful; see the notes after them.", "values": {"gap_slope_with_pressure_meV_per_GPa": -62.4, "gap_slope_with_log_volume_eV": 0.81, "least_direct_gap_slope_with_log_volume_eV": 0.67, "hydrostatic_bulk_modulus_GPa": 12.9}, "structure": {"cell": {"a": 4.8, "b": 6.289, "c": 15.396, "alpha": 86.06, "beta": 86.8, "gamma": 81.42}, "sites": [["C", "2i", 0.0224, 0.3898, 0.4809], ["C", "2i", 0.0704, 0.1582, 0.6213], ["C", "2i", 0.1671, 0.066, 0.777], ["C", "2i", 0.2145, 0.6548, 0.935], ["C", "2i", 0.2117, 0.2206, 0.5349], ["C", "2i", 0.3366, 0.8605, 0.909], ["C", "2i", 0.3987, 0.6161, 0.7123], ["C", "2i", 0.4521, 0.2406, 0.2361], ["H", "2i", 0.0021, 0.6654, 0.9116], ["H", "2i", 0.1157, 0.4021, 0.4146], ["H", "2i", 0.1817, 0.6649, 0.524], ["H", "2i", 0.2018, 0.632, 1.0058], ["H", "2i", 0.2103, 0.9977, 0.9386], ["H", "2i", 0.2575, 0.073, 0.4994], ["H", "2i", 0.2558, 0.5312, 0.7548], ["H", "2i", 0.2767, 0.7097, 0.6615], ["H", "2i", 0.3421, 0.5129, 0.9087], ["H", "2i", 0.3185, 0.3395, 0.1894], ["H", "2i", 0.3136, 0.1506, 0.2781], ["H", "2i", 0.4136, 0.2732, 0.5452], ["H", "2i", 0.4543, 0.1223, 0.6751], ["H", "2i", 0.4458, 0.505, 0.3177], ["H", "2i", 0.4471, 0.1512, 0.0702], ["O", "2i", 0.181, 0.8618, 0.3736], ["N", "2i", 0.2446, 0.1166, 0.6891], ["N", "2i", 0.3475, 0.9087, 0.8148], ["S", "2i", 0.1147, 0.7965, 0.1734]], "relaxed_in": "r²SCAN+rVV10", "starting_structure": "a measured one from the Crystallography Open Database"}, "ground_state": {"method": "r²SCAN+rVV10", "program": "dft", "energy_above_hull_meV_per_atom": 122, "band_gap_eV": 2.93, "magnetic_order": "none"}, "notes_on_the_results": {"notes": ["With 2% less and more volume (steps of 0.02 in ln V), and the shape and atoms relaxed, the pressure changes by +0.28 and −0.23 GPa, which is a bulk modulus of 12.9 GPa. Each 1% of volume changes a by 0.17%, b by 0.31% and c by 0.52%, and the angles too.", "The r²SCAN+rVV10 gap changes by −16 meV when squeezed and by +17 meV when stretched, so dE/d ln V is 0.81 eV and dE/dP is −62.4 meV per GPa.", "The least direct gap changes by −14 meV when squeezed and by +13 meV when stretched, so its dE/d ln V is 0.67 eV and its dE/dP is −51.9 meV per GPa.", "A slope of under 1 eV in the volume is within the method's error, so even its sign is unsure."]}, "run_times": {"this_property": ["r²SCAN+rVV10 relaxation in a fixed cell, 11 runs (54 atoms, 96 k-points): from 21 s (1 step) to 1.8 min (9 steps) on 16 vCPUs (Intel Xeon), summing to 12 min.", "r²SCAN+rVV10 single point with band energies, 3 runs (54 atoms, 24 k-points, bands at 49 k-points): 12 to 14 s each on 16 vCPUs (Intel Xeon), summing to 40 s.", "Together these used 3.4 vCPU-hours."]}}